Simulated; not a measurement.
{"material": "amorphous HfMgO₃ on Ge₇Sn", "family": "amorphous insulators on silicon, germanium and other cubic channels", "design": {"channel": "Ge7Sn", "host": "Mg", "guest": "Hf", "share": 0.5, "nitrogen": 0}, "what": "one periodic stack of amorphous HfMgO₃ and Ge₇Sn(001), with two interfaces", "formula": "Hf28Mg28Sn12Ge76O100", "method": "A stack is periodic, with two abrupt interfaces on Ge₇Sn(001), and has no native oxide, interlayer, hydrogen or fixed charge. The insulator has just enough extra anions to take the electrons of the faces' cut bonds. The channel is an unstrained, ordered cell of eight atoms, and not a random alloy. The insulator was melted and quenched between the faces by the learned potential PET-MAD, with every mass set to 25 u, under restraints that keep the channel whole, its back bonds free of anions, the anions apart and the film unpolarised. Then r²SCAN relaxed it for up to about eight steps at one k-point, with the channel's inner planes held, and lined up the two sides by the potentials at their atoms. The insulator's edges are medians over 6 cells of the glass alone, which PET-MAD quenched and r²SCAN relaxed. They are from PBE0 with 1/ε∞ of exact exchange, in one snapshot of PET-MAD's zero-point and 300 K vibrations. The channel's edges are HSE06's at r²SCAN's lattice, with the valence edge raised as spin–orbit coupling raises r²SCAN's. The code is our DFT code, but for the channel's lattice and spin–orbit shift and the glass's ε∞, which are VASP's.", "check_against_measurements": {"summary": "This method failed its check, against internal photoemission from one group on 12 channels and photoemission from seven groups on silicon. Between channels, a change in the insulator's conduction edge over the channel's valence edge was 0.68 eV off (root mean square), where 0.5 was allowed and predicting no change gives 0.70. A change of insulator was 0.69 eV off for electrons, against 0.64, and 0.87 for holes, against 0.92. Without silica, both were about twice as far off as predicting no change. Against internal photoemission, the conduction edges of insulators other than silica lay 0.5 eV too low on silicon, on average, and 0.5 eV too high on germanium. Barriers for holes were 0.7 eV too high on average, and Al₂O₃'s and HfO₂'s on silicon 0.9 to 2.3 eV too high. Nine of the alloy channels weren't compared, SiGe among them. The channel's gap, which the barrier for electrons subtracts, is unchecked, as are the density, the permittivity and the bonds.", "properties": {}}, "caveats": ["The potential feels no long-range field, and it sets where the ions near the interface end up, and so the interface's dipole. Melting eight pairs again in r²SCAN moved their mean barriers by up to 0.7 eV, and the standard errors leave that out.", "A stack has a gap if r²SCAN gives it over 0.3 eV at its one k-point. The others are averaged in, and the mean is unsound if they are the majority.", "By our own rule, a cell is partly crystallised if its cations' strongest Bragg peak is over half a perfect crystal's. Glassy ones have 0.15 to 0.4 of it, and some lie between.", "The hybrid's gaps of these glasses can miss those of real films by about 2 eV either way. Silica's is 9.9 eV against a measured 8.9 (Afanas'ev and Stesmans, 2000)."], "caution": "Some of these results are doubtful; see the notes after them.", "this_stack": {"electron_barrier_ev": 3.224, "hole_barrier_ev": 2.923, "r2scan_gap_at_one_k_point_ev": 0.142}, "mean_of_all_stacks": {"electron_barrier_ev": 3.295, "hole_barrier_ev": 2.852, "percent_with_a_gap": 80.0}, "partly_crystallised": false, "strongest_bragg_peak_of_the_cations": 0.342, "mean_atom_of_the_channel_faces": {"bonds_to_insulator_anions": 2.125, "bonds_to_insulator_cations": 0.125, "bonds_along_the_face": 0.125, "share_with_under_four_bonds": 0.0}, "largest_force_left_ev_angstrom": 0.07, "quench_ps": 14.4, "structure_from_learned_potential": {"lattice_angstrom": [[11.592, 0.0, 0.0], [0.0, 11.592, 0.0], [0.0, 0.0, 31.195]], "sites_fractional": [["Ge", 0.034, 0.9879, 0.4669], ["Ge", 0.2406, 0.2936, 0.4863], ["Ge", 0.0282, 0.5359, 0.4654], ["Ge", 0.2505, 0.7287, 0.4543], ["Ge", 0.5406, 0.0259, 0.4777], ["Ge", 0.7445, 0.2343, 0.4725], ["Ge", 0.487, 0.4429, 0.4821], ["Ge", 0.7957, 0.8099, 0.4729], ["Ge", 0.136, 0.3863, 0.4217], ["Sn", 0.3661, 0.1329, 0.4324], ["Ge", 0.1356, 0.8681, 0.4134], ["Sn", 0.4158, 0.6077, 0.4226], ["Ge", 0.6206, 0.3583, 0.4239], ["Sn", 0.897, 0.1315, 0.4234], ["Ge", 0.6425, 0.8989, 0.4233], ["Sn", 0.8692, 0.6395, 0.4206], ["Ge", 0.0132, 0.2647, 0.3733], ["Ge", 0.2558, 0.0038, 0.3735], ["Ge", 0.0023, 0.7539, 0.3696], ["Ge", 0.2594, 0.5025, 0.3731], ["Ge", 0.496, 0.2449, 0.3746], ["Ge", 0.7604, 0.0083, 0.3726], ["Ge", 0.5187, 0.7642, 0.3751], ["Ge", 0.7401, 0.4932, 0.3756], ["Ge", 0.125, 0.125, 0.3267], ["Ge", 0.375, 0.375, 0.3267], ["Ge", 0.125, 0.625, 0.3267], ["Ge", 0.375, 0.875, 0.3267], ["Ge", 0.625, 0.125, 0.3267], ["Ge", 0.875, 0.375, 0.3267], ["Ge", 0.625, 0.625, 0.3267], ["Ge", 0.875, 0.875, 0.3267], ["Ge", 0.0041, 0.9959, 0.2818], ["Ge", 0.2459, 0.2541, 0.2818], ["Ge", 0.0041, 0.4959, 0.2818], ["Ge", 0.2459, 0.7541, 0.2818], ["Ge", 0.5041, 0.9959, 0.2818], ["Ge", 0.7459, 0.2541, 0.2818], ["Ge", 0.5041, 0.4959, 0.2818], ["Ge", 0.7459, 0.7541, 0.2818], ["Ge", 0.125, 0.375, 0.2338], ["Sn", 0.375, 0.125, 0.2338], ["Ge", 0.125, 0.875, 0.2338], ["Sn", 0.375, 0.625, 0.2338], ["Ge", 0.625, 0.375, 0.2338], ["Sn", 0.875, 0.125, 0.2338], ["Ge", 0.625, 0.875, 0.2338], ["Sn", 0.875, 0.625, 0.2338], ["Ge", 0.0041, 0.2541, 0.1858], ["Ge", 0.2459, 0.9959, 0.1858], ["Ge", 0.0041, 0.7541, 0.1858], ["Ge", 0.2459, 0.4959, 0.1858], ["Ge", 0.5041, 0.2541, 0.1858], ["Ge", 0.7459, 0.9959, 0.1858], ["Ge", 0.5041, 0.7541, 0.1858], ["Ge", 0.7459, 0.4959, 0.1858], ["Ge", 0.125, 0.125, 0.1409], ["Ge", 0.375, 0.375, 0.1409], ["Ge", 0.125, 0.625, 0.1409], ["Ge", 0.375, 0.875, 0.1409], ["Ge", 0.625, 0.125, 0.1409], ["Ge", 0.875, 0.375, 0.1409], ["Ge", 0.625, 0.625, 0.1409], ["Ge", 0.875, 0.875, 0.1409], ["Ge", 0.0053, 0.9898, 0.097], ["Ge", 0.2475, 0.253, 0.094], ["Ge", 0.0087, 0.4954, 0.0936], ["Ge", 0.2493, 0.754, 0.0957], ["Ge", 0.4947, 0.0018, 0.0974], ["Ge", 0.754, 0.2476, 0.096], ["Ge", 0.5014, 0.4953, 0.0951], ["Ge", 0.7462, 0.7582, 0.0932], ["Ge", 0.12, 0.3631, 0.0444], ["Sn", 0.3726, 0.1239, 0.0431], ["Ge", 0.1021, 0.8523, 0.0498], ["Sn", 0.359, 0.6053, 0.0455], ["Ge", 0.6227, 0.3639, 0.0514], ["Sn", 0.8708, 0.1045, 0.0455], ["Ge", 0.6111, 0.8828, 0.0505], ["Sn", 0.8826, 0.6279, 0.0446], ["Ge", 0.9982, 0.2303, 0.9931], ["Ge", 0.2016, 0.0057, 0.0063], ["Ge", 0.9486, 0.7436, 0.9758], ["Ge", 0.2418, 0.4494, 0.9838], ["Ge", 0.5463, 0.2197, 0.9998], ["Ge", 0.6772, 0.0488, 0.0067], ["Ge", 0.5082, 0.7397, 0.0046], ["Ge", 0.7628, 0.4643, 0.0056], ["O", 0.3918, 0.9267, 0.6622], ["Mg", 0.6544, 0.8689, 0.5629], ["Mg", 0.3113, 0.6192, 0.6152], ["O", 0.1053, 0.0046, 0.5179], ["Hf", 0.4152, 0.7516, 0.6884], ["Hf", 0.6777, 0.6399, 0.9189], ["Mg", 0.1244, 0.4808, 0.9004], ["O", 0.9594, 0.3266, 0.756], ["Hf", 0.8321, 0.4888, 0.6461], ["Mg", 0.5976, 0.6172, 0.6134], ["O", 0.9609, 0.5142, 0.5162], ["O", 0.0691, 0.7667, 0.9411], ["O", 0.9555, 0.4574, 0.9017], ["O", 0.7018, 0.289, 0.7863], ["O", 0.3362, 0.4171, 0.4993], ["O", 0.0171, 0.7619, 0.5563], ["O", 0.5647, 0.7239, 0.8263], ["O", 0.0693, 0.5652, 0.6649], ["O", 0.1394, 0.1327, 0.9788], ["Mg", 0.9132, 0.5709, 0.8562], ["O", 0.8442, 0.7135, 0.9336], ["O", 0.7707, 0.9265, 0.6837], ["Mg", 0.0834, 0.0639, 0.7937], ["Hf", 0.4359, 0.4523, 0.9051], ["O", 0.3019, 0.7033, 0.8098], ["Mg", 0.9775, 0.326, 0.8199], ["Hf", 0.1433, 0.4235, 0.6313], ["O", 0.0046, 0.1035, 0.5801], ["O", 0.1186, 0.5184, 0.7574], ["Hf", 0.2122, 0.5525, 0.816], ["O", 0.5437, 0.9139, 0.7842], ["O", 0.5292, 0.9332, 0.5217], ["Mg", 0.3738, 0.9301, 0.9189], ["O", 0.7669, 0.9416, 0.8107], ["O", 0.1536, 0.1564, 0.8711], ["O", 0.6318, 0.6771, 0.9821], ["O", 0.7593, 0.3634, 0.6878], ["O", 0.4798, 0.2546, 0.6109], ["O", 0.7662, 0.7576, 0.5244], ["Mg", 0.8882, 0.6507, 0.5443], ["O", 0.1646, 0.2194, 0.7747], ["Mg", 0.6962, 0.4, 0.8387], ["O", 0.2704, 0.7751, 0.8973], ["Mg", 0.407, 0.0181, 0.8049], ["O", 0.2415, 0.0014, 0.78], ["O", 0.9117, 0.9126, 0.494], ["O", 0.1394, 0.6385, 0.4819], ["O", 0.7858, 0.2729, 0.8697], ["O", 0.8089, 0.9442, 0.5864], ["O", 0.4416, 0.0957, 0.7491], ["O", 0.9395, 0.1507, 0.8235], ["Hf", 0.925, 0.8437, 0.7971], ["O", 0.3814, 0.1009, 0.9222], ["O", 0.8657, 0.4554, 0.8121], ["Hf", 0.8039, 0.4118, 0.7533], ["O", 0.6063, 0.1377, 0.6734], ["O", 0.9034, 0.9752, 0.8922], ["O", 0.9513, 0.3897, 0.6063], ["Hf", 0.5035, 0.1911, 0.8843], ["O", 0.2999, 0.7829, 0.5029], ["O", 0.5085, 0.6099, 0.9065], ["O", 0.7095, 0.618, 0.6637], ["O", 0.158, 0.9791, 0.6854], ["O", 0.3124, 0.4355, 0.6105], ["O", 0.6922, 0.0156, 0.952], ["Mg", 0.9587, 0.3578, 0.5407], ["Hf", 0.8029, 0.8996, 0.9299], ["O", 0.5568, 0.7356, 0.5735], ["O", 0.3137, 0.4111, 0.7866], ["Hf", 0.0218, 0.6304, 0.722], ["O", 0.9605, 0.2198, 0.9361], ["O", 0.1342, 0.39, 0.8414], ["O", 0.7283, 0.5515, 0.8674], ["Hf", 0.2655, 0.2763, 0.8235], ["Hf", 0.2368, 0.8943, 0.6293], ["O", 0.1926, 0.5753, 0.9555], ["O", 0.348, 0.1469, 0.6734], ["O", 0.6264, 0.0853, 0.8551], ["Mg", 0.6815, 0.3257, 0.5607], ["O", 0.1505, 0.5889, 0.5909], ["Mg", 0.4042, 0.7005, 0.8646], ["Hf", 0.6056, 0.8914, 0.8449], ["Hf", 0.9839, 0.9543, 0.6887], ["Mg", 0.1001, 0.7807, 0.8757], ["O", 0.8034, 0.3053, 0.5182], ["O", 0.0583, 0.8877, 0.6184], ["O", 0.8878, 0.6272, 0.6077], ["O", 0.2892, 0.781, 0.584], ["O", 0.5045, 0.352, 0.6979], ["O", 0.2425, 0.74, 0.6625], ["Hf", 0.0387, 0.6997, 0.6209], ["O", 0.3881, 0.4352, 0.9675], ["O", 0.8923, 0.8846, 0.9858], ["O", 0.1055, 0.2762, 0.5179], ["Mg", 0.9847, 0.2201, 0.6307], ["Hf", 0.1194, 0.3482, 0.7334], ["O", 0.3431, 0.8426, 0.7391], ["O", 0.6806, 0.5339, 0.7655], ["O", 0.1728, 0.3531, 0.9446], ["Mg", 0.3941, 0.3484, 0.5633], ["Mg", 0.3639, 0.3133, 0.658], ["O", 0.5904, 0.9902, 0.6089], ["O", 0.7308, 0.2138, 0.609], ["Hf", 0.843, 0.3517, 0.9219], ["O", 0.2534, 0.405, 0.6922], ["O", 0.0709, 0.8934, 0.8294], ["Mg", 0.7168, 0.6458, 0.8112], ["O", 0.2355, 0.9303, 0.959], ["Hf", 0.6851, 0.9171, 0.7449], ["O", 0.9633, 0.7682, 0.6801], ["Hf", 0.7401, 0.0513, 0.6352], ["Mg", 0.4547, 0.7514, 0.7774], ["Mg", 0.4261, 0.8072, 0.5443], ["O", 0.6715, 0.8134, 0.8982], ["O", 0.294, 0.0384, 0.5938], ["O", 0.8804, 0.5401, 0.7124], ["O", 0.7974, 0.7826, 0.7508], ["O", 0.8662, 0.7173, 0.8315], ["Mg", 0.7872, 0.7553, 0.6859], ["O", 0.3131, 0.2166, 0.5315], ["Mg", 0.1778, 0.7068, 0.5403], ["Hf", 0.9666, 0.9392, 0.5623], ["O", 0.4017, 0.1688, 0.8317], ["Hf", 0.171, 0.1453, 0.5609], ["O", 0.4565, 0.6285, 0.6468], ["O", 0.6416, 0.1366, 0.4974], ["O", 0.5812, 0.7883, 0.7122], ["O", 0.0571, 0.7524, 0.7641], ["Hf", 0.763, 0.1354, 0.815], ["O", 0.3163, 0.5316, 0.8698], ["O", 0.3385, 0.3033, 0.8893], ["O", 0.44, 0.6191, 0.7338], ["Hf", 0.3164, 0.0173, 0.7198], ["O", 0.7268, 0.4778, 0.9492], ["O", 0.0901, 0.6156, 0.8561], ["O", 0.5543, 0.2554, 0.945], ["O", 0.0521, 0.3215, 0.6768], ["Hf", 0.4499, 0.0812, 0.6273], ["O", 0.8614, 0.3464, 0.9906], ["O", 0.1575, 0.2589, 0.6076], ["Hf", 0.2407, 0.7463, 0.9565], ["Mg", 0.608, 0.6076, 0.7162], ["O", 0.6839, 0.4431, 0.6108], ["O", 0.4163, 0.8017, 0.9642], ["Mg", 0.3882, 0.4572, 0.7302], ["O", 0.911, 0.088, 0.66], ["O", 0.4429, 0.9152, 0.862], ["Hf", 0.2341, 0.1954, 0.9236], ["Mg", 0.5748, 0.1887, 0.7365], ["O", 0.7048, 0.0885, 0.7554], ["O", 0.5422, 0.4035, 0.5333], ["Mg", 0.2031, 0.8336, 0.7835], ["Hf", 0.625, 0.3049, 0.652], ["O", 0.5483, 0.3587, 0.869], ["Mg", 0.9863, 0.1132, 0.8838], ["O", 0.9743, 0.9798, 0.7507]]}, "structure_after_r2scan": {"lattice_angstrom": [[11.592, 0.0, 0.0], [0.0, 11.592, 0.0], [0.0, 0.0, 31.195]], "sites_fractional": [["Ge", 0.0205, 0.9767, 0.4646], ["Ge", 0.231, 0.2821, 0.4839], ["Ge", 0.0234, 0.5282, 0.4642], ["Ge", 0.242, 0.7248, 0.4538], ["Ge", 0.5354, 0.0165, 0.475], ["Ge", 0.7368, 0.2275, 0.471], ["Ge", 0.4786, 0.4334, 0.4799], ["Ge", 0.783, 0.8008, 0.4696], ["Ge", 0.1329, 0.3823, 0.4192], ["Sn", 0.3627, 0.1268, 0.4303], ["Ge", 0.1297, 0.8631, 0.4126], ["Sn", 0.4108, 0.6073, 0.4243], ["Ge", 0.6165, 0.3528, 0.4232], ["Sn", 0.8951, 0.1305, 0.4234], ["Ge", 0.6372, 0.8929, 0.4195], ["Sn", 0.8665, 0.6339, 0.4185], ["Ge", 0.0106, 0.2622, 0.3721], ["Ge", 0.2504, 0.9997, 0.3729], ["Ge", 0.9993, 0.7511, 0.3688], ["Ge", 0.2588, 0.5013, 0.3733], ["Ge", 0.4928, 0.2426, 0.3738], ["Ge", 0.7589, 0.0071, 0.3723], ["Ge", 0.5138, 0.759, 0.3743], ["Ge", 0.7355, 0.4899, 0.3752], ["Ge", 0.125, 0.125, 0.3267], ["Ge", 0.375, 0.375, 0.3267], ["Ge", 0.125, 0.625, 0.3267], ["Ge", 0.375, 0.875, 0.3267], ["Ge", 0.625, 0.125, 0.3267], ["Ge", 0.875, 0.375, 0.3267], ["Ge", 0.625, 0.625, 0.3267], ["Ge", 0.875, 0.875, 0.3267], ["Ge", 0.0041, 0.9959, 0.2818], ["Ge", 0.2459, 0.2541, 0.2818], ["Ge", 0.0041, 0.4959, 0.2818], ["Ge", 0.2459, 0.7541, 0.2818], ["Ge", 0.5041, 0.9959, 0.2818], ["Ge", 0.7459, 0.2541, 0.2818], ["Ge", 0.5041, 0.4959, 0.2818], ["Ge", 0.7459, 0.7541, 0.2818], ["Ge", 0.125, 0.375, 0.2338], ["Sn", 0.375, 0.125, 0.2338], ["Ge", 0.125, 0.875, 0.2338], ["Sn", 0.375, 0.625, 0.2338], ["Ge", 0.625, 0.375, 0.2338], ["Sn", 0.875, 0.125, 0.2338], ["Ge", 0.625, 0.875, 0.2338], ["Sn", 0.875, 0.625, 0.2338], ["Ge", 0.0041, 0.2541, 0.1858], ["Ge", 0.2459, 0.9959, 0.1858], ["Ge", 0.0041, 0.7541, 0.1858], ["Ge", 0.2459, 0.4959, 0.1858], ["Ge", 0.5041, 0.2541, 0.1858], ["Ge", 0.7459, 0.9959, 0.1858], ["Ge", 0.5041, 0.7541, 0.1858], ["Ge", 0.7459, 0.4959, 0.1858], ["Ge", 0.125, 0.125, 0.1409], ["Ge", 0.375, 0.375, 0.1409], ["Ge", 0.125, 0.625, 0.1409], ["Ge", 0.375, 0.875, 0.1409], ["Ge", 0.625, 0.125, 0.1409], ["Ge", 0.875, 0.375, 0.1409], ["Ge", 0.625, 0.625, 0.1409], ["Ge", 0.875, 0.875, 0.1409], ["Ge", 0.0015, 0.9922, 0.0966], ["Ge", 0.2459, 0.2533, 0.0943], ["Ge", 0.006, 0.4987, 0.0932], ["Ge", 0.2472, 0.7555, 0.0958], ["Ge", 0.4931, 0.0027, 0.0981], ["Ge", 0.7505, 0.2494, 0.0957], ["Ge", 0.4985, 0.4969, 0.0951], ["Ge", 0.7444, 0.7598, 0.0937], ["Ge", 0.1177, 0.3642, 0.0452], ["Sn", 0.3656, 0.1195, 0.0429], ["Ge", 0.0939, 0.8472, 0.0506], ["Sn", 0.3535, 0.6053, 0.0454], ["Ge", 0.6132, 0.3609, 0.0505], ["Sn", 0.8631, 0.1041, 0.0446], ["Ge", 0.6086, 0.8829, 0.0516], ["Sn", 0.8808, 0.6351, 0.0431], ["Ge", 0.9973, 0.2296, 0.9967], ["Ge", 0.1943, 0.9998, 0.0078], ["Ge", 0.9361, 0.7413, 0.9708], ["Ge", 0.2357, 0.4464, 0.9848], ["Ge", 0.5333, 0.2155, 0.9983], ["Ge", 0.6689, 0.0475, 0.007], ["Ge", 0.5002, 0.7439, 0.0062], ["Ge", 0.7572, 0.4661, 0.0094], ["O", 0.3695, 0.9179, 0.6613], ["Mg", 0.6389, 0.8579, 0.5608], ["Mg", 0.2924, 0.6107, 0.6141], ["O", 0.0897, 0.9948, 0.5152], ["Hf", 0.3938, 0.7428, 0.6877], ["Hf", 0.6597, 0.6343, 0.9208], ["Mg", 0.1183, 0.4828, 0.9009], ["O", 0.9436, 0.3321, 0.7553], ["Hf", 0.821, 0.485, 0.6471], ["Mg", 0.5805, 0.6085, 0.6126], ["O", 0.9512, 0.5033, 0.5133], ["O", 0.0618, 0.7565, 0.9386], ["O", 0.9503, 0.4761, 0.9073], ["O", 0.6979, 0.2826, 0.7893], ["O", 0.3266, 0.4077, 0.4932], ["O", 0.9969, 0.7527, 0.5521], ["O", 0.535, 0.7152, 0.829], ["O", 0.0249, 0.549, 0.6596], ["O", 0.131, 0.1281, 0.9814], ["Mg", 0.8973, 0.5726, 0.8574], ["O", 0.8311, 0.7116, 0.9294], ["O", 0.7485, 0.921, 0.6803], ["Mg", 0.0595, 0.0558, 0.7941], ["Hf", 0.4225, 0.4332, 0.9048], ["O", 0.2792, 0.6947, 0.8093], ["Mg", 0.9506, 0.3219, 0.8201], ["Hf", 0.1251, 0.4142, 0.6304], ["O", 0.9868, 0.098, 0.5758], ["O", 0.1043, 0.5169, 0.7538], ["Hf", 0.1917, 0.542, 0.8141], ["O", 0.5207, 0.8968, 0.7833], ["O", 0.5186, 0.9213, 0.5174], ["Mg", 0.3584, 0.9278, 0.9191], ["O", 0.7419, 0.9324, 0.8067], ["O", 0.1256, 0.1581, 0.8688], ["O", 0.6212, 0.678, 0.9827], ["O", 0.7422, 0.359, 0.6872], ["O", 0.4598, 0.2462, 0.6098], ["O", 0.7475, 0.7456, 0.5197], ["Mg", 0.8702, 0.6395, 0.5404], ["O", 0.1446, 0.2082, 0.7722], ["Mg", 0.691, 0.3807, 0.8446], ["O", 0.2664, 0.7715, 0.8969], ["Mg", 0.3863, 0.011, 0.8036], ["O", 0.2188, 0.991, 0.7793], ["O", 0.8942, 0.9049, 0.49], ["O", 0.1323, 0.6309, 0.4803], ["O", 0.8108, 0.2763, 0.8738], ["O", 0.7899, 0.9364, 0.5826], ["O", 0.4215, 0.0758, 0.7463], ["O", 0.9185, 0.1441, 0.8178], ["Hf", 0.9006, 0.8344, 0.7954], ["O", 0.3512, 0.0974, 0.9219], ["O", 0.8464, 0.4581, 0.8124], ["Hf", 0.7829, 0.4116, 0.7547], ["O", 0.5836, 0.1276, 0.6696], ["O", 0.8631, 0.9892, 0.8865], ["O", 0.9314, 0.3793, 0.6044], ["Hf", 0.4778, 0.1731, 0.8822], ["O", 0.284, 0.7819, 0.5027], ["O", 0.4927, 0.5921, 0.9081], ["O", 0.6932, 0.6104, 0.6625], ["O", 0.1335, 0.9678, 0.6833], ["O", 0.2938, 0.4274, 0.6077], ["O", 0.6725, 0.0048, 0.9529], ["Mg", 0.948, 0.3472, 0.5398], ["Hf", 0.7844, 0.8979, 0.9268], ["O", 0.541, 0.7254, 0.5713], ["O", 0.288, 0.3994, 0.7837], ["Hf", 0.004, 0.6241, 0.7191], ["O", 0.96, 0.2257, 0.9398], ["O", 0.111, 0.3869, 0.8396], ["O", 0.7105, 0.5382, 0.8706], ["Hf", 0.2396, 0.2665, 0.823], ["Hf", 0.2159, 0.8847, 0.6282], ["O", 0.1922, 0.5718, 0.9546], ["O", 0.3248, 0.1394, 0.6727], ["O", 0.6141, 0.0855, 0.8522], ["Mg", 0.6714, 0.3225, 0.5605], ["O", 0.1317, 0.5825, 0.5895], ["Mg", 0.3865, 0.6741, 0.865], ["Hf", 0.5869, 0.8865, 0.8439], ["Hf", 0.9591, 0.9461, 0.6879], ["Mg", 0.0959, 0.7739, 0.8743], ["O", 0.7907, 0.2993, 0.5169], ["O", 0.0406, 0.879, 0.6136], ["O", 0.8628, 0.6182, 0.6028], ["O", 0.2735, 0.7733, 0.5831], ["O", 0.4855, 0.3388, 0.6971], ["O", 0.2173, 0.7282, 0.6608], ["Hf", 0.0138, 0.6908, 0.6171], ["O", 0.378, 0.4175, 0.9671], ["O", 0.8875, 0.8852, 0.979], ["O", 0.0928, 0.2656, 0.5128], ["Mg", 0.9658, 0.2115, 0.6287], ["Hf", 0.1014, 0.3405, 0.7329], ["O", 0.3167, 0.8306, 0.7376], ["O", 0.6574, 0.5303, 0.7647], ["O", 0.1609, 0.3527, 0.9456], ["Mg", 0.3805, 0.3391, 0.5625], ["Mg", 0.3455, 0.3057, 0.6568], ["O", 0.5689, 0.981, 0.6052], ["O", 0.7122, 0.2067, 0.6073], ["Hf", 0.8463, 0.3639, 0.9272], ["O", 0.2334, 0.4034, 0.6889], ["O", 0.0483, 0.8797, 0.8279], ["Mg", 0.6867, 0.628, 0.8153], ["O", 0.2201, 0.9227, 0.96], ["Hf", 0.6596, 0.9084, 0.7422], ["O", 0.9428, 0.762, 0.6757], ["Hf", 0.719, 0.042, 0.6321], ["Mg", 0.4278, 0.7407, 0.7783], ["Mg", 0.4105, 0.8024, 0.5442], ["O", 0.6514, 0.8068, 0.897], ["O", 0.2736, 0.0304, 0.5926], ["O", 0.8593, 0.5398, 0.7136], ["O", 0.7792, 0.782, 0.7463], ["O", 0.8358, 0.7099, 0.829], ["Mg", 0.7671, 0.7505, 0.6833], ["O", 0.2996, 0.2083, 0.5295], ["Mg", 0.1617, 0.7029, 0.5395], ["Hf", 0.9489, 0.9331, 0.56], ["O", 0.3808, 0.1648, 0.8277], ["Hf", 0.1558, 0.1358, 0.5591], ["O", 0.4373, 0.6205, 0.6456], ["O", 0.6377, 0.1235, 0.4936], ["O", 0.5605, 0.7828, 0.7077], ["O", 0.0314, 0.7492, 0.76], ["Hf", 0.7456, 0.1205, 0.8098], ["O", 0.3012, 0.5175, 0.868], ["O", 0.3164, 0.2941, 0.8871], ["O", 0.4211, 0.6119, 0.733], ["Hf", 0.2891, 0.006, 0.7189], ["O", 0.7194, 0.4784, 0.9529], ["O", 0.0746, 0.6133, 0.8537], ["O", 0.5325, 0.2437, 0.9429], ["O", 0.0384, 0.3074, 0.6755], ["Hf", 0.4318, 0.0736, 0.6279], ["O", 0.8627, 0.3552, 0.9946], ["O", 0.1365, 0.2542, 0.6031], ["Hf", 0.2342, 0.7424, 0.9565], ["Mg", 0.5901, 0.6044, 0.7152], ["O", 0.6654, 0.4359, 0.6102], ["O", 0.4072, 0.8016, 0.965], ["Mg", 0.369, 0.4495, 0.7293], ["O", 0.8912, 0.0775, 0.6559], ["O", 0.4344, 0.9407, 0.8631], ["Hf", 0.2056, 0.1933, 0.9227], ["Mg", 0.5432, 0.1765, 0.7311], ["O", 0.6768, 0.0817, 0.7514], ["O", 0.5293, 0.3921, 0.5313], ["Mg", 0.1777, 0.8235, 0.7823], ["Hf", 0.6101, 0.3, 0.6506], ["O", 0.5347, 0.3401, 0.8685], ["Mg", 0.943, 0.1337, 0.8826], ["O", 0.9502, 0.975, 0.7491]]}, "definitions": "The barrier for holes is the channel's valence edge less the insulator's, and that for electrons is the insulator's conduction edge less the channel's. By our own rule, the glass's valence edge passes over one filled level for every 20 anions, which in oxides usually puts it 0.2 to 0.7 eV under the highest, and with nitrogen can put it further. Its conduction edge passes over up to as many empty levels that are spread over fewer than ten atoms.", "notes_on_the_results": {"caveats": ["The channel has next to no gap in this calculation, and any that the real one has would lower the barrier for electrons."]}, "run_times": ["r²SCAN and HSE06 on the channel's crystal in our DFT code (8 atoms): 55 s on 16 vCPUs (Intel Xeon).", "melt, quench and vibrations of the glass with PET-MAD, 6 runs (110 atoms): 1,648 to 2,528 s each on 4 vCPUs (AMD EPYC).", "r²SCAN relaxation of the glass in our DFT code, 6 runs (110 atoms): 123 to 495 s each on 16 vCPUs (AMD EPYC, Intel Xeon).", "levels of the glass in our DFT code, once with HSE06 and twice with dielectric-dependent PBE0, 6 runs (110 atoms): 381 to 506 s each on 16 vCPUs (AMD EPYC).", "melt and quench of the insulator on the channel with PET-MAD, 10 runs (244 atoms): 946 to 1,905 s each on 16 vCPUs (AMD EPYC, Intel Xeon).", "r²SCAN relaxation of the stack in our DFT code, 10 runs (244 atoms): 389 to 676 s each on 16 vCPUs (AMD EPYC, Intel Xeon)."]}